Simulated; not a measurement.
{"formula": "MgSnN2", "space_group": "I-42d", "property": "Seebeck coefficient against doping and temperature", "of": {"carriers": "holes"}, "method": {"name": "Boltzmann equation at a constant relaxation time, on HSE06's bands with spin–orbit coupling, as our own script fitted them to its levels and r²SCAN's", "program": "The DFT code and BoltzTraP2 26.3.1", "known_error": "In our only tests with gaps over 1 eV in r²SCAN, on three oxides and TiCoSb, whose gaps reach 2.2 eV, it fell short of all 14 measured coefficients, typically by a third."}, "notes": ["BoltzTraP2 interpolated the bands from 224 k-points that symmetry leaves distinct, and misses further points near the edges by about 1 meV.", "Each mass is that of one parabolic band with as many holes and the same conductivity or Seebeck coefficient.", "The values without an axis are for grains of all orientations side by side.", "While one sign of carrier conducts, the coefficient depends on how the relaxation time changes with energy, and not on its length. The second set of values has scattering in proportion to the density of states, which in doped crystals missed measurements by more, nearly always falling short, and sometimes had the wrong sign.", "Doping only moves the Fermi level in the static crystal's bands, which is crude at 10²¹ per cm³. Phonon drag and polarons are left out, and whether the crystal can be so doped or so heated isn't calculated.", "The remaining notes are on the crystal's structure and ground state.", "The gap in r²SCAN is typically 20 to 30% too narrow, by our tests."], "caution": "Some of these results are doubtful; see the notes after them.", "values": {"net_doping_per_cm3": [1e+18, 1e+19, 1e+20, 1e+21], "seebeck_coefficient_microvolt_per_K": {"300 K": [671, 474, 280, 110], "600 K": [762, 564, 367, 179], "900 K": [812, 614, 416, 223]}, "seebeck_coefficient_with_scattering_by_density_of_states_microvolt_per_K": {"300 K": [603, 406, 222, 80], "600 K": [709, 511, 316, 137], "900 K": [761, 562, 365, 176]}, "seebeck_coefficient_by_axis_microvolt_per_K": {"a": {"300 K": [672, 474, 280, 110], "600 K": [762, 563, 366, 178], "900 K": [810, 612, 414, 221]}, "c": {"300 K": [671, 473, 279, 112], "600 K": [763, 565, 368, 181], "900 K": [815, 616, 419, 226]}}, "conductivity_over_relaxation_time_1e18_per_ohm_m_s": {"300 K": [0.021, 0.21, 2.1, 20], "600 K": [0.02, 0.2, 2.0, 20], "900 K": [0.019, 0.19, 1.9, 19]}, "conductivity_over_relaxation_time_by_axis_1e18_per_ohm_m_s": {"a": {"300 K": [0.021, 0.21, 2.1, 20], "600 K": [0.02, 0.2, 2.0, 19], "900 K": [0.019, 0.19, 1.9, 18]}, "c": {"300 K": [0.022, 0.22, 2.2, 21], "600 K": [0.021, 0.21, 2.1, 21], "900 K": [0.02, 0.2, 2.0, 20]}}, "fermi_level_below_the_valence_band_top_eV": {"300 K": [-0.13, -0.07, -0.01, 0.09], "600 K": [-0.32, -0.2, -0.08, 0.06], "900 K": [-0.54, -0.36, -0.18, 0.02]}, "conductivity_mass_in_electron_masses": {"300 K": [1.3, 1.3, 1.3, 1.4], "600 K": [1.4, 1.4, 1.4, 1.4], "900 K": [1.5, 1.5, 1.5, 1.5]}, "seebeck_mass_in_electron_masses": {"300 K": [4.0, 4.0, 4.0, 4.1], "600 K": [4.0, 4.0, 4.0, 4.0], "900 K": [3.9, 3.9, 3.9, 3.9]}, "highest_power_factor_over_relaxation_time_1e10_W_per_m_K2_s": {"300 K": 26, "600 K": 64, "900 K": 93}, "doping_at_that_power_factor_per_cm3": {"300 K": 7e+20, "600 K": 1e+21, "900 K": 1e+21}, "seebeck_coefficient_at_that_power_factor_microvolt_per_K": {"300 K": 137, "600 K": 179, "900 K": 223}, "gap_of_these_bands_eV": 2.17}, "structure": {"cell": {"a": 4.83, "c": 9.564}, "sites": [["Mg", "4a", 0, 0, 0], ["Sn", "4b", 0, 0, 0.5], ["N", "8d", 0.254, 0.25, 0.125]], "relaxed_in": "r²SCAN", "starting_structure": "a calculated one from the Open Quantum Materials Database"}, "ground_state": {"method": "r²SCAN", "program": "dft", "energy_above_hull_meV_per_atom": 21, "magnetic_order": "none"}, "notes_on_the_results": {"notes": ["The bands are r²SCAN's, corrected by a fit to HSE06's own levels at 44 k-points. Near the edges the fit misses a point that is left out of it by about 3 meV, on average.", "The bands have a gap of 2.17 eV, against a gap of 1.50 eV in r²SCAN with spin–orbit coupling.", "Within 0.3 eV of their top, the valence bands have maxima at Γ (one valley, shared by 3 bands).", "The highest power factor is sought among the dopings of 10¹⁷ to 10²¹ per cm³ that give the coefficient the carriers' own sign, and leave the Fermi level within 0.5 eV of the gap. At 600 and 900 K it is still rising at one of those limits.", "The remaining notes are on the crystal's structure and ground state.", "The crystal lies 21 meV per atom above another structure of this formula, one from the Materials Project in space group Pna2_1."]}, "run_times": {"this_property": ["r²SCAN+SOC single point with band energies, 3 runs (8 atoms, 75 k-points): from 11 s (bands at 48 k-points) to 22 s (bands at 139 k-points) on 16 vCPUs (AMD EPYC), summing to 46 s.", "r²SCAN+SOC single point with band energies (8 atoms, 75 k-points, bands at 12 k-points): 11 s on 4 vCPUs (AMD EPYC).", "Gaussian-process model of a hybrid's correction to the bands, 3 runs: 1 to 2 s each on 4 vCPUs (AMD EPYC), summing to 5 s.", "HSE06+SOC single point with band energies, 2 runs (8 atoms, 75 k-points, light settings): 63 s (bands at 14 k-points) and 70 s (bands at 18 k-points) on 16 vCPUs (AMD EPYC).", "BoltzTraP2, band interpolation and Boltzmann transport (8 atoms, 14 bands, 224 irreducible k-points): 11 s on 4 vCPUs (AMD EPYC).", "BoltzTraP2, band interpolation and search for valleys (8 atoms, 14 bands, 224 irreducible k-points): 5 s on 4 vCPUs (AMD EPYC).", "Together these used 50 vCPU-minutes."]}}